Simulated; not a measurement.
{"formula": "La2O3", "space_group": "P-3m1", "property": "the elastic constants, and the bulk, shear and Young's moduli", "method": {"name": "small strains, starting from the crystal as relaxed in PBEsol", "program": "our DFT code", "run_in": "PBEsol", "as_run": ["Our DFT code strained the relaxed crystal, in PBEsol."], "by_quantity": ["bulk modulus: PBEsol, Hill's mean"], "in_general": "The cell is strained slightly along each independent direction, its atoms are relaxed, and the elastic constants are read from the stresses, in the ground state's own method and magnetic order. The moduli are Hill's means for a dense polycrystal at 0 K. They say how a perfect crystal gives at first, and nothing of when it yields or breaks. Our DFT code, VASP or ABINIT gives the forces and stresses, and our own scripts fit the constants to them. Outside our DFT code they also relax the atoms, and they correct VASP's stress for its cutoff."}, "notes": ["Our DFT code strained the relaxed crystal, in PBEsol."], "caution": "Some of these results are doubtful; see the notes after them.", "structure": {"cell": {"a": 3.906, "c": 6.04}, "sites": [["La", "2d", "1/3", "2/3", 0.2454], ["O", "1a", 0, 0, 0], ["O", "2d", "1/3", "2/3", 0.646]], "relaxed_in": "PBEsol", "starting_structure": "a calculated one from the Materials Project"}, "values": {"bulk_modulus_in_GPa": 124, "shear_modulus_in_GPa": 44, "Young's_modulus_in_GPa": 118}, "notes_on_the_results": {"notes": ["Elastic constants in GPa (atoms relaxed under strains of about 1%, x along a and y in the plane of a and b): C₁₁ = 216, C₁₂ = 131, C₁₃ = 86.5, C₃₃ = 133, C₄₄ = 64.3, C₁₄ = 29.6.", "A polycrystal, by Hill's mean: bulk modulus 124 GPa, shear modulus 43.8 GPa, Young's modulus 118 GPa, Poisson's ratio 0.34. The crystal is so anisotropic that the mean is only a rough guide, since Reuss's and Voigt's bounds put the shear modulus between 35.9 and 51.7 GPa."]}, "run_times": {"this_calculation": ["Our DFT code, PBEsol relaxation in a fixed cell for the elastic constants, 4 runs (5 atoms, 288 k-points): from 8 s (4 steps) to 17 s (3 steps) on 4 vCPUs, summing to 57 s."]}}